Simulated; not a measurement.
{"formula": "Ti5NiPd4", "space_group": "P4/mmm", "property": "relaxed structure and formation energy", "method": {"name": "r²SCAN", "program": "dft", "known_error": "On magnetic metals in our tests, it missed measured formation enthalpies by 0.08 eV per atom and volumes by 2% on average. Its competing phases and elements may have used any of our builds. Put on one zero, their energies agreed within 0.13 meV per atom in nine of ten, but about one magnetic run in fifty ended in another state."}, "notes": ["A learned potential took the relaxation's first steps, and DFT finished it. No distortion of lower symmetry was looked for, except any that an order of spins or orbitals brings, so the crystal may be unstable against one.", "The hull is built from a list of measured and predicted phases of these elements, in the same method. Most of those were relaxed by a learned potential and then loosely by DFT, which in a few left the potential's cell as it was.", "In our tests the cohesive energies of 22 transition metals missed by 0.4 eV per atom on average, and a compound carries its elements' errors in proportion.", "The states at the Fermi level are averaged over about 0.1 eV.", "A label such as Ti1 counts that element's sites, in the structure's order.", "The formation energy is relative to ω-Ti (lower in r²SCAN than its usual form), ferromagnetic fcc Ni and fcc Pd (ferromagnetic in r²SCAN, unlike the real metal; the moments lower that metal by about 10 meV per Pd atom).", "Our list of phases has no other structure of this formula, so none was compared.", "r²SCAN can give a metal moments that are too large, or that the real one lacks, and can choose the wrong order."], "caution": "Some of these results are doubtful; see the notes after them.", "values": {"formation_energy_eV_per_atom": -0.5, "energy_above_hull_meV_per_atom": 26, "cohesive_energy_eV_per_atom": 4.95, "band_gap_eV": 0.0, "states_at_fermi_level_per_eV_per_atom": 0.89, "unenhanced_sommerfeld_coefficient_mJ_per_K2_per_mol_of_atoms": 2.11, "density_g_per_cm3": 8.0, "volume_Å3_per_atom": 15.02, "magnetic_order": "ferrimagnetic", "kind_of_order_is_decided_in_this_method": false, "net_moment_μB_per_formula_unit": 0.86, "dimensions_of_bonding": 3, "is_polar": false, "nearest_neighbours_Å": {"Ti–Ni": 2.6, "Ti–Pd": 2.78}, "neighbours": {"Ti1": "8 Pd at 2.78 Å and 4 Ti at 2.83 Å [cuboctahedron]", "Ti2": "8 Pd at 2.78 Å and 4 Ti at 2.83 Å [cuboctahedron]", "Ti3": "4 Ni at 2.60 Å, 4 Pd at 2.78 Å and 5 Ti (4 at 2.83 and 1 at 3.34 Å)", "Ni": "8 Ti at 2.60 Å and 4 Ni at 2.83 Å [cuboctahedron]", "Pd1": "8 Ti at 2.78 Å and 4 Pd at 2.83 Å [cuboctahedron]", "Pd2": "8 Ti at 2.78 Å and 4 Pd at 2.83 Å [cuboctahedron]"}, "shortest_distances_of_other_pairs_Å": {"Ni–Pd": 3.6}, "lowest_mixture_of_other_formulas": [{"formula": "Ti2Pd", "space_group": "I4/mmm", "share_of_atoms": 0.375, "formation_energy_eV_per_atom": -0.453, "structure_is_from": "the Materials Project"}, {"formula": "Ti2Pd3", "space_group": "Cmcm", "share_of_atoms": 0.375, "formation_energy_eV_per_atom": -0.616, "structure_is_from": "the Materials Project"}, {"formula": "Ti2Ni2Pd", "space_group": "P4/mbm", "share_of_atoms": 0.25, "formation_energy_eV_per_atom": -0.498, "structure_is_from": "Alexandria"}], "energy_above_that_mixture_meV_per_atom": 26}, "structure": {"cell": {"a": 2.828, "c": 18.769}, "sites": [["Ti", "1a", 0, 0, 0], ["Ti", "2g", 0, 0, 0.2054], ["Ti", "2g", 0, 0, 0.4111], ["Ni", "1d", 0.5, 0.5, 0.5], ["Pd", "2h", 0.5, 0.5, 0.1029], ["Pd", "2h", 0.5, 0.5, 0.3081]], "relaxed_in": "r²SCAN", "before_relaxation": {"source": "a calculated one from the Alexandria database", "space_group": "P4/mmm", "cell": {"a": 2.858, "c": 18.744}, "sites": [["Ti", "1a", 0, 0, 0], ["Ti", "2g", 0, 0, 0.2057], ["Ti", "2g", 0, 0, 0.4118], ["Ni", "1d", 0.5, 0.5, 0.5], ["Pd", "2h", 0.5, 0.5, 0.103], ["Pd", "2h", 0.5, 0.5, 0.3084]]}}, "notes_on_the_results": {"notes": ["The magnetic order is undecided, since the lowest states are too close to rank with confidence."]}, "run_times": {"relaxation_and_ground_state": ["The learned potential PET-OMat, first guess at the structure, which DFT may not use (10 atoms): 6 s on 4 vCPUs (AMD EPYC).", "r²SCAN single point, 22 runs (10 atoms): from 12 s (64 k-points, spin-polarised) to 70 s (392 k-points, spin-polarised, light settings) on 4 vCPUs (AMD EPYC), summing to 16 min.", "r²SCAN single point, 11 runs (20 atoms, spin-polarised): from 33 s (196 k-points, light settings) to 77 s (200 k-points, light settings) on 16 vCPUs (AMD EPYC), summing to 9.7 min.", "r²SCAN relaxation, 2 runs (10 atoms, spin-polarised, 4 steps): 15 s (242 k-points) and 21 s (576 k-points) on 16 vCPUs (AMD EPYC).", "r²SCAN single point, 7 runs (20 atoms, spin-polarised, light settings): from 3.0 min (196 k-points) to 4.4 min (200 k-points) on 16 vCPUs (AMD EPYC), summing to 27 min.", "r²SCAN single point with band energies (10 atoms, 576 k-points, bands at 167 k-points, spin-polarised): 44 s on 16 vCPUs (Intel Xeon).", "Together these used 11 vCPU-hours."]}}